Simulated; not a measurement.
{"formula": "HgAl2Te3Se", "space_group": "P1", "property": "Bader charges", "method": {"name": "r²SCAN+rVV10, with Bader's analysis of the density", "program": "our DFT code", "known_error": "In our tests on over 100 crystals, our DFT code's and VASP's mean charges of an element differed by 0.01 e in the median, and by about 0.3 e at most, in perchlorates, where our DFT code's match a calculation with all the electrons."}, "notes": ["A Bader charge is not an oxidation state: in a salt it's usually smaller, and in an alloy it also counts how the atoms share the space.", "Our own script averages the atoms' charges, and gives any maximum of the density on a bond between two like atoms of a non-metal or metalloid to those atoms.", "The values leave out spin–orbit coupling.", "The remaining notes are on the crystal's structure and ground state.", "The gap in r²SCAN+rVV10 is typically 20 to 30% too narrow, by our tests.", "With spin–orbit coupling a gap in r²SCAN+rVV10 is usually too narrow, so it needn't be nearer the real one than the gap without."], "structure": {"cell": {"a": 6.076, "b": 6.1, "c": 7.15, "alpha": 114.96, "beta": 113.85, "gamma": 91.15}, "sites": [["Hg", "1a", 0, 0, 0], ["Al", "1a", 0.2642, 0.7349, 0.4946], ["Al", "1a", 0.4974, 0.4957, 0.0179], ["Te", "1a", 0.1209, 0.5816, 0.7289], ["Te", "1a", 0.6145, 0.1437, 0.7284], ["Te", "1a", 0.8744, 0.8822, 0.291], ["Se", "1a", 0.4022, 0.3995, 0.2735]], "relaxed_in": "r²SCAN+rVV10", "starting_structure": "a calculated one from the Open Quantum Materials Database"}, "values": {"mean_charges_e": {"Hg": 0.22, "Al": 2.05, "Te": -1.02, "Se": -1.27}, "mean_basin_volumes_Å3": {"Hg": 28.1, "Al": 8.0, "Te": 44.0, "Se": 37.8}}, "ground_state": {"method": "r²SCAN+rVV10", "program": "our DFT code", "energy_above_hull_meV_per_atom": 19, "magnetic_order": "none"}, "run_times": {"this_property": ["Our DFT code, r²SCAN+rVV10 single point with Bader charges (7 atoms, 180 k-points): 21 s on 16 vCPUs (Intel Xeon)."]}}